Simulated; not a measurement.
{"subject": "Diffusion of one Mo adatom on bare monoclinic HfO₂(-111)", "series": ["Adatoms on bare monoclinic HfO₂(-111), in which the adatom changes", "Mo adatoms on bare faces of compounds and semiconductors, in which the substrate changes"], "substrate": "The cell has Hf₃₆O₇₂ and one adatom, in 11.87 × 12.09 Å at 114°, and is 24.3 Å high. The slab was cut from the bulk crystal, with 3 trilayers, of which the lowest is held. Its back is bare. Its lattice constants are r²SCAN+rVV10's. The clean slab was relaxed in each semilocal method, also from one random shake, which found nothing lower by over 0.02 eV.", "method": {"r²SCAN+rVV10": "Plane-wave PAW in the DFT code, with a cutoff of 570 eV (the middle of a smooth one), 2 × 2 k-points centred on Γ, Gaussian smearing of 0.01 eV extrapolated to zero, and a dipole correction. Spin is collinear, with a free moment. Each site and saddle is converged to 0.03 eV/Å on DFT's own forces, and each saddle's DFT curvature along its path is negative or nearly zero, unless a doubt says otherwise. Forces had an SCF tolerance of 1e-6 eV an atom, which is looser than the default. Each energy had the default, and the program's search for lower electronic states.", "rev-vdW-DF2": "Converged in the same way in the same cell, with a cutoff of 510 eV. Its points began at r²SCAN+rVV10's, and it had no search of its own for other sites or paths.", "PBEsol": "Converged in the same way in the same cell, with a cutoff of 510 eV. Its points began at r²SCAN+rVV10's, and it had no search of its own for other sites or paths.", "HSE06+D3(BJ)": "Single points on r²SCAN+rVV10's structures, at 510 eV, with the search for lower electronic states. D3 has its published weights, under which its coefficients can jump along a path, so the barriers are HSE06's without it. Only each route's highest saddle was repeated.", "search": "The learned potential PET-MAD-S v1.6.0, corrected to this case's 389 r²SCAN+rVV10 points, proposed the structures. From 31 unlike places it found 24 sites and traced 44 paths between sites. Exchange with the surface's atoms isn't covered. Every energy here is DFT's, but which sites a saddle joins, and the stability of each point in other directions, rest on that corrected potential. Routes that stop at a minimum beneath the surface weren't sought.", "left_out": "The energies have no zero-point or thermal part, and no spin–orbit coupling. The cell is neutral, and the surface has no defects but those named."}, "known_errors": ["Against 87 measured barriers on flat faces, mostly of metals, r²SCAN+rVV10's median error is 26% (0.08 eV), more often too high than too low, which misses our mark of 20%. Between cases that share an adatom or a substrate and differ by over 0.1 eV, it has the right order in 169 of 186 pairs, with a mean error of 47% of the mean difference. The measurements have errors too, and those of different laboratories sometimes differ severalfold. Only 9 of them aren't on metals (Ge(001), Si(001), TiO2(110), graphene), and there the median error is 31% (0.09 eV), or 26% in PBEsol.", "Against 26 measured adsorption energies of metal atoms, nearly all on metals, r²SCAN+rVV10's median error is 26% (0.53 eV; always guessing the measured median gives 15%), and it binds too strongly in 21. That misses our mark of 10%.", "A harder search from other starts, begun on another potential, was made for 19 random cases of this sort (4 slower ones, on the less symmetric faces above all, had not ended, and may do worse). It changed 1 of 18 barriers by over 0.03 eV (+0.12 eV), and 3 more had a value in only one of the searches. Rearranged structures are only met by chance, and it met one over 0.1 eV below the usual search's lowest in 4 of those cases. In one its lowest site was 0.1 eV (3%) lower.", "Thicker or wider slabs of this sort weren't tried with an adatom."], "meanings": "An adsorption energy is from the clean slab and the free atom, and is negative where the atom binds. A barrier for hopping is the highest saddle on the lowest route that was found from the adatom's lowest site to a copy of it, less that site's energy. A structure counts as rearranged, and not as a site, if an atom of the slab has left its place, or if the adatom lies over 2 Å below where it would touch the slab from above (by covalent radii).", "doubts": ["Some of these results are doubtful; see the notes after them."], "energies_eV": {"adsorption energy": {"r²SCAN+rVV10": -1.328, "rev-vdW-DF2": -1.943, "PBEsol": -2.195, "HSE06+D3(BJ)": -1.389}, "adsorption energy in the rearranged structure": {"r²SCAN+rVV10": -2.158}}, "not_found": ["r²SCAN+rVV10 has no barrier for hopping in the easiest direction, as it didn't converge on a saddle at the top of the path.", "The barrier for hopping in any other direction isn't given in r²SCAN+rVV10, rev-vdW-DF2, PBEsol and HSE06, as r²SCAN+rVV10's lowest route runs below the site from which it starts, by 1.10 eV on the corrected potential (though DFT converged no well as deep), so the atom may be trapped on the way. That route's top lies 0.65, 1.30, 1.60 and 0.50 eV above the site."], "agreement_between_methods": ["The adsorption energy spans 0.867 eV among these 4 methods, or 51% of their mean size.", "They agree on the sign of each energy that more than one of them gives."], "sites_and_saddles_in_r²SCAN+rVV10": {"lowest site": {"nearest_neighbours_A": "1 O at 1.95, 1 O at 1.98, 1 Hf at 2.65, 1 Hf at 2.99", "height_over_the_clean_slab's_outermost_atom_A": 0.78, "most_displaced_atom_of_the_slab": "O, by 0.96 Å, with its neighbours 1 Mo at 1.95, 1 Hf at 2.08, 1 Hf at 2.22 Å", "adatom's_Bader_charge_e": 0.47, "adatom's_Hirshfeld_moment_muB": 1.8, "cell's_moment_muB": 2.0, "highest_filled_and_lowest_empty_level_at_the_sampled_k_points_from_the_vacuum_eV": {"r²SCAN+rVV10": [-3.91, -2.75], "HSE06+D3(BJ)": [-4.12, -2.28]}, "atoms_around_the_adatom_A": "Mo 0.00 0.00 0.00; O -1.63 -0.73 -0.79; O 1.68 0.70 -0.76; Hf 0.22 1.95 -1.78; Hf -0.46 -2.32 -1.83; O 1.57 -1.69 -2.17; O 1.19 0.99 -3.29; Hf -2.95 0.15 -2.13; Hf 2.81 -0.06 -2.31; O -1.61 1.65 -2.84; O -0.95 3.68 -1.30; O 1.56 3.49 -1.50; O -2.45 -1.81 -2.77"}, "saddle of the hop in another direction, whose barrier isn't given": {"energy_over_the_lowest_site_eV": 0.649, "nearest_neighbours_A": "1 O at 2.83, 1 O at 3.21, 1 Hf at 3.27, 1 Hf at 3.34, 1 O at 3.50, 1 O at 3.73, 1 Hf at 3.87", "height_over_the_clean_slab's_outermost_atom_A": 1.54, "most_displaced_atom_of_the_slab": "O, by 0.11 Å", "adatom's_Bader_charge_e": 0.16, "adatom's_Hirshfeld_moment_muB": 5.34, "cell's_moment_muB": 6.0, "highest_filled_and_lowest_empty_level_at_the_sampled_k_points_from_the_vacuum_eV": {"r²SCAN+rVV10": [-4.77, -2.62], "HSE06+D3(BJ)": [-4.83, -2.53]}, "adatom's_rough_share_of_the_motion_along_the_path": 0.98, "atoms_around_the_adatom_A": "Mo 0.00 0.00 0.00; O 1.07 -1.56 -2.10; O 1.09 2.27 -1.98; Hf -0.83 -1.11 -2.97; Hf 2.25 0.38 -2.44; O -1.99 0.69 -2.79; O 0.40 0.45 -3.68; Hf -0.76 2.35 -2.98; O -1.85 3.14 -1.54; O -2.75 -1.63 -2.48; O 3.77 -0.51 -1.54"}, "other site 1": {"energy_over_the_lowest_site_eV": 0.056, "nearest_neighbours_A": "1 O at 1.99, 1 O at 2.45, 1 Hf at 2.88, 1 Hf at 3.19", "height_over_the_clean_slab's_outermost_atom_A": 1.08, "most_displaced_atom_of_the_slab": "O, by 1.11 Å, with its neighbours 1 Mo at 1.99, 1 Hf at 2.08, 1 Hf at 2.16 Å", "adatom's_Bader_charge_e": 0.37, "adatom's_Hirshfeld_moment_muB": 3.57, "cell's_moment_muB": 4.0, "highest_filled_and_lowest_empty_level_at_the_sampled_k_points_from_the_vacuum_eV": {"r²SCAN+rVV10": [-3.89, -2.84]}, "atoms_around_the_adatom_A": "Mo 0.00 0.00 0.00; O -1.13 1.26 -1.06; O 1.79 1.30 -1.06; Hf -0.08 -1.92 -2.15; Hf 0.41 2.44 -2.01; O 1.90 -1.15 -2.31; O -2.04 -1.11 -2.87; Hf -2.65 0.88 -2.41; O -1.36 -3.39 -1.51; Hf 3.00 0.57 -2.53; O 1.37 1.56 -3.56; O 1.16 -3.53 -1.95"}, "other site 2": {"energy_over_the_lowest_site_eV": 0.222, "nearest_neighbours_A": "1 O at 2.03, 1 O at 2.06, 1 Hf at 2.72, 1 O at 2.80, 1 Hf at 2.90, 1 Hf at 2.95", "height_over_the_clean_slab's_outermost_atom_A": 0.5, "most_displaced_atom_of_the_slab": "O, by 0.44 Å", "adatom's_Bader_charge_e": 0.42, "adatom's_Hirshfeld_moment_muB": 1.81, "cell's_moment_muB": 2.0, "highest_filled_and_lowest_empty_level_at_the_sampled_k_points_from_the_vacuum_eV": {"r²SCAN+rVV10": [-3.98, -2.85]}, "atoms_around_the_adatom_A": "Mo 0.00 0.00 0.00; O 0.15 1.97 -0.46; O -0.05 -0.11 -2.05; Hf -2.05 -0.76 -1.63; O -0.67 -2.40 -1.27; Hf 1.42 1.45 -2.07; Hf 1.25 -1.91 -1.86; O -2.59 1.39 -1.04; O 3.18 1.44 -0.98; O 2.46 -0.37 -2.67; Hf -1.35 3.15 -1.45; O -0.33 2.52 -3.00; O -3.18 -2.35 -0.96; O 3.18 -2.41 -1.12"}, "rearranged structure": {"energy_over_the_lowest_site_eV": -0.83, "nearest_neighbours_A": "1 O at 1.83, 1 O at 1.96, 1 Hf at 2.62, 1 Hf at 2.90", "height_over_the_clean_slab's_outermost_atom_A": 0.59, "most_displaced_atom_of_the_slab": "O, by 1.66 Å, with its neighbours 1 Mo at 1.83, 1 Hf at 2.03 Å", "adatom's_Bader_charge_e": 0.45, "adatom's_Hirshfeld_moment_muB": 0.0, "highest_filled_and_lowest_empty_level_at_the_sampled_k_points_from_the_vacuum_eV": {"r²SCAN+rVV10": [-4.64, -2.94]}, "atoms_around_the_adatom_A": "Mo 0.00 0.00 0.00; O -1.83 0.12 0.03; O 1.77 0.64 -0.55; Hf 0.47 1.96 -1.68; Hf -0.04 -2.33 -1.72; O 1.96 -1.68 -1.87; Hf -2.59 0.28 -1.84; O -1.35 1.78 -2.70; O -2.05 -1.68 -2.43; O 1.55 1.04 -3.12; Hf 3.12 -0.02 -2.11; O -0.63 3.72 -1.11; O 1.87 3.48 -1.37; O -1.29 -3.84 -1.03"}}, "clean_surface": {"band_edges_on_a_Γ_centred_2x2_mesh_from_the_vacuum_eV": {"r²SCAN+rVV10": [-6.84, -2.36], "HSE06+D3(BJ)": [-7.53, -1.91]}, "the_same_at_the_k_points_of_the_adatom's_runs,_which_can_miss_the_edges": {"r²SCAN+rVV10": [-6.84, -2.36], "HSE06+D3(BJ)": [-7.53, -1.91]}}, "free_atom": {"moment_muB": {"r²SCAN+rVV10": 6.0, "rev-vdW-DF2": 6.0, "PBEsol": 6.0, "HSE06+D3(BJ)": 6.0}}, "notes_on_the_results": {"doubts": ["The search in r²SCAN+rVV10 ended with a site or path that DFT hadn't converged and that might change a barrier.", "In r²SCAN+rVV10 the routes are those of an earlier round of the search. The last round's corrected potential lost one of them, or put its site or top at a point that DFT hadn't converged, within 0.1 eV.", "The search met a structure in which the atom has gone beneath the surface, or displaced or reacted with its atoms, and which is 0.83 eV lower in r²SCAN+rVV10. So any barriers are those of a metastable adatom, and the barrier to that structure, which wasn't calculated, may be lower.", "In r²SCAN+rVV10 a path between sites that is lower than the hop leads down into a rearranged structure, on the corrected potential. It wasn't counted as a hop, so the atom may well sink or react before it hops, and no rates are given.", "In r²SCAN+rVV10, rev-vdW-DF2, PBEsol and HSE06+D3(BJ) the spin differs between a site and its saddle. The barrier assumes that it changes freely, and a crossing of the two states elsewhere on the path could lie higher."]}, "run_times": ["r²SCAN+rVV10 relaxation of a clean slab (108 atoms): 314 s on 16 vCPUs (AMD EPYC).", "search for sites and paths on the learned potential PET-MAD-S v1.6.0 (109 atoms): 2,988 s on 8 vCPUs (Intel Xeon).", "r²SCAN+rVV10 single points that steer the search in the DFT code, 54 runs (109 atoms): 220 to 1,965 s each on 16 vCPUs (AMD EPYC, Intel Xeon).", "search for sites and paths on the learned potential PET-MAD-S v1.6.0, corrected to the DFT points so far, 3 runs (109 atoms): 8,600 to 16,129 s each on 8 vCPUs (AMD EPYC).", "r²SCAN+rVV10 points that settle a minimum, and its search for lower states, in the DFT code, 6 runs (109 atoms): 1,552 to 3,975 s each on 16 vCPUs (AMD EPYC, Intel Xeon).", "r²SCAN+rVV10 points that settle a saddle, and its search for lower states, in the DFT code, 25 runs (109 atoms): 648 to 16,558 s each on 16 vCPUs (AMD EPYC, AMD EPYC 9755, Intel Xeon, Intel Xeon 6975P-C, Intel Xeon Platinum 8488C).", "search for sites and paths on the learned potential PET-MAD-S v1.6.0, corrected to the DFT points so far, 9 runs (109 atoms): 5,775 to 13,115 s each on 16 vCPUs (AMD EPYC, Intel Xeon).", "r²SCAN+rVV10 single points that steer the search in the DFT code, 2 runs (109 atoms): 30 to 36 s each on one H100.", "r²SCAN+rVV10 points that settle a saddle, and its search for lower states, in the DFT code, 7 runs (109 atoms): 66 to 277 s each on one H100.", "r²SCAN+rVV10 points that settle a minimum, and its search for lower states, in the DFT code (109 atoms): 174 s on one H100.", "r²SCAN+rVV10 single point of a clean slab, with the search for lower states, in the DFT code (108 atoms): 227 s on 16 vCPUs (AMD EPYC).", "r²SCAN+rVV10 states of a free atom in the DFT code (1 atoms): 34 s on 8 vCPUs (AMD EPYC).", "r²SCAN+rVV10 single point of a clean slab, for its band edges, in the DFT code (108 atoms): 9 s on one H200.", "r²SCAN+rVV10 single points for the adatom's vibrations in the DFT code, 2 runs (109 atoms): 41 to 46 s each on one H100.", "rev-vdW-DF2 relaxation of a clean slab, 2 runs (108 atoms): 100 to 185 s each on 16 vCPUs (AMD EPYC, Intel Xeon 6975P-C).", "rev-vdW-DF2 single point of a clean slab, with the search for lower states, in the DFT code (108 atoms): 292 s on 16 vCPUs (Intel Xeon).", "rev-vdW-DF2 states of a free atom in the DFT code (1 atoms): 24 s on 8 vCPUs (AMD EPYC).", "rev-vdW-DF2 points that settle a saddle, and its search for lower states, in the DFT code (109 atoms): 66 s on one H100.", "rev-vdW-DF2 points that settle a minimum, and its search for lower states, in the DFT code (109 atoms): 76 s on one H100.", "PBEsol relaxation of a clean slab, 2 runs (108 atoms): 100 to 491 s each on 16 vCPUs (Intel Xeon, Intel Xeon 6975P-C).", "PBEsol single point of a clean slab, with the search for lower states, in the DFT code (108 atoms): 836 s on 16 vCPUs (Intel Xeon).", "PBEsol states of a free atom in the DFT code (1 atoms): 13 s on 8 vCPUs (AMD EPYC).", "PBEsol points that settle a saddle, and its search for lower states, in the DFT code (109 atoms): 59 s on one H100.", "PBEsol points that settle a minimum, and its search for lower states, in the DFT code (109 atoms): 109 s on one H100.", "HSE06+D3(BJ) single point of a clean slab, with the search for lower states, in the DFT code (108 atoms): 1,748 s on 32 vCPUs (AMD EPYC).", "HSE06+D3(BJ) states of a free atom in the DFT code (1 atoms): 25 s on 8 vCPUs (AMD EPYC).", "HSE06+D3(BJ) single point of a clean slab, for its band edges, in the DFT code (108 atoms): 179 s on 32 vCPUs (AMD EPYC).", "HSE06+D3(BJ) single points, with the search for lower states, in the DFT code (109 atoms): 240 s on one H100."]}